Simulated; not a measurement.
{"formula": "C2H7O2N3", "space_group": "P-1", "property": "band gap under pressure", "method": {"name": "r²SCAN+rVV10, from cells of slightly less and more volume with the shape and atoms relaxed, at 0 K", "program": "dft", "known_error": "In our tests of r²SCAN on nine mostly stiff crystals without moments, the gap's dE/d ln V was on average 1.0 eV from the measured one and its dE/dP 7 meV per GPa, though a soft crystal's error per GPa can be many times that."}, "notes": ["Its molecules, chains or layers are only weakly bound to one another, so the modulus, and any slope per GPa, is rough.", "The remaining notes are on the crystal's structure and ground state.", "In a crystal of molecules, the gap in r²SCAN+rVV10 was typically 35 to 45% narrower than by G₀W₀ in our tests."], "structure": {"cell": {"a": 4.235, "b": 6.258, "c": 8.407, "alpha": 106.53, "beta": 93.26, "gamma": 95.53}, "sites": [["C", "2i", 0.0546, 0.3334, 0.3093], ["C", "2i", 0.0997, 0.8782, 0.6607], ["H", "2i", 0.0077, 0.7803, 0.9493], ["H", "2i", 0.0764, 0.0077, 0.3476], ["H", "2i", 0.1117, 0.5422, 0.6844], ["H", "2i", 0.2006, 0.8342, 0.5399], ["H", "2i", 0.2557, 0.408, 0.4014], ["H", "2i", 0.2672, 0.4382, 0.1238], ["H", "2i", 0.3527, 0.1801, 0.1313], ["O", "2i", 0.3108, 0.7133, 0.098], ["O", "2i", 0.3968, 0.2602, 0.6724], ["N", "2i", 0.1765, 0.2871, 0.1421], ["N", "2i", 0.3446, 0.9854, 0.7954], ["N", "2i", 0.4719, 0.1767, 0.7868]], "relaxed_in": "r²SCAN+rVV10", "starting_structure": "a measured one from the Crystallography Open Database"}, "values": {"gap_slope_with_pressure_meV_per_GPa": -70.4, "gap_slope_with_log_volume_eV": 1.68, "least_direct_gap_slope_with_log_volume_eV": 1.8, "hydrostatic_bulk_modulus_GPa": 23.8}, "ground_state": {"method": "r²SCAN+rVV10", "program": "dft", "energy_above_hull_meV_per_atom": 371, "band_gap_eV": 3.97, "magnetic_order": "none"}, "notes_on_the_results": {"notes": ["With 2% less and more volume (steps of 0.02 in ln V), and the shape and atoms relaxed, the pressure changes by +0.52 and −0.44 GPa, which is a bulk modulus of 23.8 GPa. Each 1% of volume changes a by 0.42%, b by 0.14% and c by 0.36%, and the angles too.", "The r²SCAN+rVV10 gap changes by −33 meV when squeezed and by +34 meV when stretched, so dE/d ln V is 1.68 eV and dE/dP is −70.4 meV per GPa.", "The least direct gap changes by −36 meV when squeezed and by +36 meV when stretched, so its dE/d ln V is 1.80 eV and its dE/dP is −75.5 meV per GPa.", "The remaining notes are on the crystal's structure and ground state.", "Its volume ends 5% smaller than in the measured structure from which it began. The calculation leaves out thermal and zero-point expansion."]}, "run_times": {"this_property": ["r²SCAN+rVV10 relaxation in a fixed cell, 11 runs (28 atoms, 192 k-points): from 11 s (1 step) to 1.8 min (8 steps) on 16 vCPUs, summing to 5.8 min.", "r²SCAN+rVV10 single point with band energies, 3 runs (28 atoms, 60 k-points, bands at 83 k-points): 5 to 7 s each on 16 vCPUs (AMD EPYC), summing to 18 s.", "Together these used 97 vCPU-minutes."]}}